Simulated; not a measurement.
{"formula": "NaCdSe", "space_group": "P-1", "property": "band gap", "method": {"name": "HSE06, without phonons or spin–orbit coupling, but for the values that name the coupling", "program": "dft", "known_error": "In our tests on 150 semiconductors to which it gave 1 to 4 eV, HSE06 missed the measured gap by 0.3 eV on average, and was up to about 1 eV too narrow in ionic ones."}, "notes": ["HSE06's band edges were sought on its k-mesh, at points where the ground state's bands lie at or near their edges, and where its own levels pointed to a narrower gap. So a place that symmetry doesn't fix is usually taken from those bands, and is only rough.", "Coordinates of k are in the reciprocal axes of the conventional cell."], "structure": {"cell": {"a": 4.101, "b": 5.719, "c": 6.875, "alpha": 70, "beta": 77.39, "gamma": 78.39}, "sites": [["Na", "2i", 0.1739, 0.2101, 0.1134], ["Cd", "2i", 0.368, 0.2173, 0.5492], ["Se", "2i", 0.2386, 0.6612, 0.2192]], "relaxed_in": "r²SCAN+rVV10", "starting_structure": "a calculated one from the Alexandria database"}, "values": {"band_gap_eV": 1.7, "gap_type": "indirect", "valence_top_at": "zone-boundary point k = (0, 0.5, 0)", "conduction_bottom_at": "near k = (0, 0, 0.33)", "least_direct_gap_eV": 1.99, "least_direct_gap_at": "near k = (−0.01, 0.37, 0.19)", "band_gap_with_spin_orbit_eV": 1.69}, "ground_state": {"method": "r²SCAN+rVV10", "program": "dft", "energy_above_hull_meV_per_atom": 62, "band_gap_eV": 1.46, "magnetic_order": "none"}, "notes_on_the_results": {"notes": ["The gap with spin–orbit coupling is HSE06's, less the 0.01 eV that the coupling takes from the gap in r²SCAN on this structure."]}, "run_times": {"this_property": ["HSE06 single point with band energies (6 atoms, 112 k-points, bands at 5 k-points): 13 s on 16 vCPUs (AMD EPYC).", "r²SCAN single point, 2 runs (6 atoms): 12 s (72 k-points) and 30 s (270 k-points) on 4 vCPUs (Intel Xeon).", "r²SCAN single point with band energies (6 atoms, 72 k-points, bands at 240 k-points): 10 s on 16 vCPUs (Intel Xeon).", "r²SCAN single point with band energies, 3 runs (6 atoms, 72 k-points): from 11 s (bands at 15 k-points) to 15 s (bands at 61 k-points) on 4 vCPUs (Intel Xeon), summing to 39 s.", "r²SCAN+SOC single point with band energies (6 atoms, 72 k-points, with a search for the band edges over many further k-points): 10 s on 16 vCPUs (Intel Xeon).", "Together these used 14 vCPU-minutes.", "Of these, the runs added for a study of the band edges with spin–orbit coupling (methods run: r²SCAN, r²SCAN+SOC) used 11 vCPU-minutes.", "A calculation may also rest on runs that weren't added for it."]}}